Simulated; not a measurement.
{"formula": "Ag3RhF6", "space_group": "P2_1/c", "property": "spin–orbit splittings at the band edges", "method": {"name": "r²SCAN with spin–orbit coupling", "program": "dft", "known_error": "In our tests on 11 semiconductors with no atom heavier than tellurium, r²SCAN's split-off energies were typically 5% under the measured ones (in Carrier and Wei, arXiv:cond-mat/0403409), while its gaps are usually too narrow, and its spin splittings have had only one test against measurement (Sakano et al., arXiv:1205.3005)."}, "notes": ["The bands, and so the gap, were made self-consistent with spin–orbit coupling, with no atom moved.", "The crystal has an inversion, which with time reversal keeps every level twofold, so no band's spins are split.", "The remaining notes are on the crystal's structure and ground state.", "r²SCAN puts Cu's and Ag's filled d levels too high, so such a compound's gap is typically 1 to 2 eV too narrow, and can close."], "values": {"r²SCAN_gap_without_the_coupling_eV": 1.37, "r²SCAN_gap_with_the_coupling_eV": 1.33, "valence_top_at": "Γ", "conduction_bottom_at": "Γ", "valence_spin_splitting_meV": 0, "valence_spin_splitting_coefficient_α_eV_Å": 0, "conduction_spin_splitting_meV": 0, "conduction_spin_splitting_coefficient_α_eV_Å": 0}, "structure": {"cell": {"a": 5.704, "b": 6.183, "c": 9.381, "beta": 121.79}, "sites": [["Ag", "2a", 0, 0, 0], ["Ag", "4e", 0.2074, 0.0722, 0.7479], ["Rh", "2d", 0.5, 0, 0.5], ["F", "4e", 0.1669, 0.1651, 0.4521], ["F", "4e", 0.2652, 0.7359, 0.4212], ["F", "4e", 0.4072, 0.0644, 0.2683]], "relaxed_in": "r²SCAN", "starting_structure": "a guess, made by putting other elements into another crystal's structure, and relaxing or resizing it with learned potentials"}, "ground_state": {"method": "r²SCAN", "program": "dft", "energy_above_hull_meV_per_atom": 0, "magnetic_order": "none"}, "notes_on_the_results": {"notes": ["Without the coupling, neither edge is a threefold level that lies clear of the other bands, so no split-off energy is given."]}, "run_times": {"this_property": ["r²SCAN+SOC single point with band energies (20 atoms, 36 k-points, with a search for the band edges over many further k-points): 15 s on 16 vCPUs (AMD EPYC)."]}}